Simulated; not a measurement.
{"what": "Modifying a surface, as before an etch: O replaced by 2 Cl, on bare amorphous InGaZnO₄", "coverage": "2 exchanges in the cell, which is 1.7 per nm²", "series": "The coverage changes, through 1, 2, 4, 7 and 9 in the cell.", "method": "Plane-wave PAW DFT in our DFT code, with a smooth cutoff centred on 570 eV, a Γ-centred 2×2 mesh, a dipole correction, and Gaussian smearing of 0.02 eV, extrapolated to zero. Slabs and gases were relaxed in r²SCAN+rVV10. RPBE, rev-vdW-DF2 and HSE06 are single points on the r²SCAN+rVV10 structures and lattice, and of those only rev-vdW-DF2 has dispersion. The cell keeps the untreated lattice, so a modified layer can be strained. Energies have no zero-point, thermal or spin–orbit terms, and none is a barrier. Each slab's energy had a search for lower electronic states, spin-polarised ones included (a lighter one in HSE06). Each gas is the lowest of a few shapes, in each functional's own lowest spin, which needn't be the measured ground state.", "starting_surface": "Ga₁₂In₁₂Zn₁₂H₆O₅₁, over 116.4 Å². The slab was cut from a glass that the learned potential PET-MAD-S 1.6 quenched from the melt, and that r²SCAN+rVV10 relaxed to zero stress. Its lower part is held, and carries three split water molecules. That potential placed the water, and annealed the slab, and r²SCAN+rVV10 then chose among several forms. This is one patch of 1.2 nm² of one glass, whose sites differ from each other and from other patches'.", "search": "Basin hopping with short anneals, on the learned potentials PET-MAD-XS and PET-MAD-S (1.6), which have no spin, tried 4,970 structures, with the added atoms on the surface, in its bonds and beneath it. From the lowest, 200 more were tried on another learned potential. The lowest structures with other added elements were also tried here, first on a learned potential. The surface's own atoms could move, but none was added or lost beyond the exchange, which fixes only the net composition. A structure didn't count if a molecule had come off, if two like added atoms had bonded, if one lay among the held atoms, or if it stood over 6 Å above the starting top. DFT calculated 20 of them and relaxed 18, with PET-MAD-S choosing the optimiser's steps. The lowest in this cell needn't be the real surface's form, nor one that it can reach.", "known_errors": "This surface's values haven't been checked against measurements. On elemental metals, r²SCAN+rVV10 overbound 14 measured adatoms by a mean 12% of their bonds (0.41 eV), and RPBE erred by 5%. Against nine measured enthalpies of reactions among main-group gases, the bare electronic energies were off by a mean 2% (0.16 eV) in r²SCAN+rVV10, 8% in RPBE, 5% in rev-vdW-DF2 and 2% in HSE06. Against four of tungsten's fluorides, which also lack spin–orbit coupling, r²SCAN+rVV10 overbound by a mean 7% (0.9 eV). Removal energies haven't been checked against measurements, and aren't etch rates. They can jump by several eV between coverages, with how well the hole heals. Of about 1,600 whose remaining atoms another calculation also reached, a fifth were over 10% lower with the rest in its lowest known form. RPBE's removal energies can be far below the others'. In one test each on Si, TiN and HfO₂, relaxing the slabs in RPBE at its own volume raised them by 1, 5 and 19% (up to 0.65 eV), which closed under a fifth of that difference. A second search, twice as hard and from another seed, ended over 0.05 eV a cell above or below the first in 3 of 78 plain overlayers, and in 33 of 76 rebuilt layers. Those 33 differed by a median 3% of the mean reaction energy (0.04 eV), and four by over 10%. On the same structures and one k-point, VASP differed from our DFT code by a mean 0.7% in both 173 reaction energies (0.01 eV) and 100 removal energies (0.03 eV).", "lowest_structure_in_r²SCAN+rVV10": "The added atoms lie on the surface, and break none of its back bonds.", "reaction_energies_eV (negative is downhill)": [{"reaction": "O(surface) + 2 HCl(g) → 2 Cl(surface) + H₂O(g)", "mean_from_the_starting_surface": {"r²SCAN+rVV10": -2.86, "RPBE": -2.12, "rev-vdW-DF2": -2.53, "HSE06": -2.65}, "methods_on_its_sign": "they agree", "mean_from_1_to_2_in_the_cell": {"r²SCAN+rVV10": -2.67, "RPBE": -1.99, "rev-vdW-DF2": -2.38, "HSE06": -2.49}}, {"reaction": "O(surface) + Cl₂(g) → 2 Cl(surface) + 1/2 O₂(g)", "mean_from_the_starting_surface": {"r²SCAN+rVV10": -2.29, "RPBE": -1.58, "rev-vdW-DF2": -1.83, "HSE06": -1.99}, "methods_on_its_sign": "they agree"}], "taking_off_an_atom": {"about": "The energy to take one atom of the surface into the gas, alone or with ligands from within 5 Å. PET-MAD-S ranked up to 12 unlike atoms that have enough within that reach, mostly with only their own and the nearest others, and DFT relaxed what the easiest of those left behind. That had no further search, so each value is an upper bound on its reaction's energy in this cell. A lone atom was taken from a modified site. Bonds and moves are net changes, since a like atom can drop into the hole. Only these products were tried.", "from_this_surface": [{"leaves_as": "GaCl₃(g)", "its_unpaired_electrons_in_r²SCAN+rVV10": 0, "energy_eV": {"r²SCAN+rVV10": 5.23, "RPBE": 3.79, "rev-vdW-DF2": 4.61, "HSE06": 4.94}, "methods_on_the_sign": "they agree", "bonds_cut": {"Ga–O": 3, "Zn–Cl": 2, "Ga–Cl": 1}, "net_bonds_gained_by_the_rest": {"In–O": 2, "Zn–O": 1, "Zn–Cl": -1}, "its_ligands": "It had 1 of its 3 ligands, and took 2 from other atoms.", "atoms_tried": 2, "largest_move_of_the_rest_Å": 2.28}, {"leaves_as": "ZnCl₂(g)", "its_unpaired_electrons_in_r²SCAN+rVV10": 0, "energy_eV": {"r²SCAN+rVV10": 3.38, "RPBE": 1.62, "rev-vdW-DF2": 2.74, "HSE06": 2.65}, "methods_on_the_sign": "they agree", "bonds_cut": {"Zn–O": 2, "Zn–Cl": 2, "Ga–Cl": 1}, "net_bonds_gained_by_the_rest": {"Ga–Cl": 1}, "its_ligands": "It had 2 of its 2 ligands, but by the net change it left 1 of those behind, and took 1 from other atoms.", "atoms_tried": 4, "largest_move_of_the_rest_Å": 1.83}]}, "the_modified_layer": {"about": "All in r²SCAN+rVV10, as means over each group. For the surface's own atoms, two numbers are the values before and after the modification. Bonds are judged by distance. A back bond joins two of the starting surface's atoms, other than H and terminal groups, and counts as broken once it's 25% longer or another atom has gone into it. ICOHP (more negative for a stronger covalent bond, and not a bond energy) and the bond order ICOBI come from our DFT code's own, still provisional projection, and compare only between bonds of the same elements. Bader's charges are left out where their basins are in doubt. Löwdin's depend on the projection, and show only trends.", "added_atoms": [{"atoms": "2 Cl, bonded to 1 Ga", "height_over_those_Å": 1.68, "Bader_charge_e": -0.58, "Löwdin_charge_e": -0.23, "Cl–Ga": {"length_Å": 2.122, "ICOHP_eV": -7.52, "ICOBI": 0.96}}, {"atoms": "1 Cl, bonded to 3 Zn", "height_over_those_Å": 1.02, "Bader_charge_e": -0.61, "Löwdin_charge_e": -0.54, "Cl–Zn": {"length_Å": 2.425, "range_Å": [2.35, 2.49], "ICOHP_eV": -1.33, "ICOBI": 0.19}}, {"atoms": "1 Cl, bonded to 2 Zn", "height_over_those_Å": 1.67, "Bader_charge_e": -0.58, "Löwdin_charge_e": -0.54, "Cl–Zn": {"length_Å": 2.274, "ICOHP_eV": -1.93, "ICOBI": 0.28}}], "lowest_and_highest_added_atom_over_the_starting_top_Å": [-1.18, 0.43], "mean_distance_to_the_nearest_like_added_atom_Å": {"Cl": 3.69}, "the_surface's_atoms": [{"atoms": "2 Ga, bonded to 1 Cl of the added atoms", "rise_Å": 0.05, "Bader_charge_e": [1.9, 1.86], "change_of_Löwdin_charge_e": -0.18, "back_bonds_an_atom": {"before": 4.0, "kept": 3.0, "lost_in_the_exchange": 1.0}, "kept_back_bonds": {"to": "O", "length_Å": [1.882, 1.854], "ICOHP_eV": [-5.45, -5.76], "ICOBI": [0.581, 0.605]}}, {"atoms": "3 Zn, bonded to 1 Cl of the added atoms", "rise_Å": 0.04, "Bader_charge_e": [1.29, 1.29], "change_of_Löwdin_charge_e": -0.02, "back_bonds_an_atom": {"before": 3.3, "kept": 2.7, "lost_in_the_exchange": 0.7, "new": {"O": 0.3}}, "kept_back_bonds": {"to": "O", "length_Å": [1.95, 1.947], "ICOHP_eV": [-1.87, -1.83], "ICOBI": [0.251, 0.239]}}, {"atoms": "1 Zn, bonded to 2 Cl of the added atoms", "rise_Å": 0.57, "Bader_charge_e": [1.28, 1.27], "change_of_Löwdin_charge_e": -0.03, "back_bonds_an_atom": {"before": 3.0, "kept": 2.0, "lost_in_the_exchange": 1.0}, "kept_back_bonds": {"to": "O", "length_Å": [1.943, 1.896], "ICOHP_eV": [-1.93, -2.05], "ICOBI": [0.256, 0.263]}}], "broken_back_bonds_in_the_cell": 0}, "levels_eV": {"about": "The edges are the highest filled and lowest empty levels on the mesh, from the vacuum over the top face. The whole slab's are often states of its untreated back, so the upper half's take only levels with a third or more of their weight above about the starting slab's middle, and can jump by 1 eV or more as a level crosses that share. They are a thin slab's, which may be surface states, and aren't the bulk's ionisation energy or electron affinity.", "edges": {"r²SCAN+rVV10": {"before": {"whole_slab": [-7.22, -5.3], "upper_half": [-7.22, -5.3]}, "after": {"whole_slab": [-7.46, -5.69], "upper_half": [-7.46, -5.69]}}, "HSE06": {"before": {"whole_slab": [-8.01, -4.99], "upper_half": [-8.01, -4.99]}, "after": {"whole_slab": [-8.26, -5.42], "upper_half": [-8.26, -5.42]}}}, "rise_of_the_vacuum_level_over_the_held_atoms'_potential": {"r²SCAN+rVV10": 0.46, "RPBE": 0.49, "rev-vdW-DF2": 0.42, "HSE06": 0.49}}, "other_structures": {"others_that_r²SCAN+rVV10_relaxed_to_within_0.01_to_0.2_eV_a_cell": 2, "some_with_other_sites_or_bonds (which needn't be the next lowest)": [{"r²SCAN+rVV10_energy_above_this_one_eV_a_cell": 0.03, "added_atoms": "3 Cl bonded to 1 Ga; 1 Cl bonded to 1 In and 1 Zn. Broken bonds of the surface's own: 1. New ones: 2."}]}, "structure": {"about": "Relaxed in r²SCAN+rVV10, in Cartesian Å, and without its 60 deepest atoms.", "cell": [[10.829, 0.0, 0.0], [0.318, 10.751, 0.0], [0.0, 0.0, 31.0]], "added": ["Cl 7.04 6.21 13.78", "Cl 10.14 10.08 13.77", "Cl 5.88 9.61 13.29", "Cl 2.62 8.62 12.18"], "others": ["O 0.54 3.89 13.32", "O 10.31 6.77 12.63", "O 3.93 3.30 12.43", "Zn 10.97 8.47 12.39", "Ga 8.47 6.52 12.25", "In 1.98 3.05 12.23", "Ga 10.84 5.08 12.10", "Zn 9.14 0.25 11.81", "O 9.03 4.93 11.50", "Ga 6.91 9.23 11.47", "O 9.56 2.03 11.37", "O 8.05 7.82 11.04", "Ga 8.34 3.34 10.98", "O 6.59 2.91 10.94", "Zn 1.73 10.40 10.93", "O 1.52 1.51 10.89", "O 7.82 10.69 10.88", "Ga 4.74 3.27 10.86", "O 10.75 9.60 10.81", "O 1.26 4.67 10.75", "Zn 3.99 8.66 10.16", "O 5.84 8.64 10.06", "O 4.43 1.68 9.87", "O 4.31 4.57 9.61", "In 10.71 2.09 9.59", "In 6.51 1.26 9.59", "O 2.91 10.21 9.35", "In 2.43 5.38 9.23", "Ga 7.13 7.57 9.19", "O 7.18 5.72 9.18", "O 8.97 3.33 9.18"]}, "run_times": ["r²SCAN+rVV10 relaxation of the starting surface in our DFT code, with other functionals' single points (93 atoms): 1,005 s on 16 vCPUs (Intel Xeon).", "r²SCAN+rVV10 relaxations of a gas in our DFT code, with other functionals' single points, 6 runs (2 to 4 atoms): 89 to 800 s each on 8 vCPUs (AMD EPYC).", "relaxations with the treatment undone, on the learned potential PET-MAD-S (1.6): 112 s on 16 vCPUs (Intel Xeon Platinum 8488C).", "HSE06 single points in our DFT code, from r²SCAN+rVV10's states (93 atoms): 36 s on one H200.", "basin hopping on the learned potentials PET-MAD-XS and PET-MAD-S (1.6), 2 runs (95 atoms): 575 to 805 s each on 16 vCPUs (AMD EPYC).", "random changes to structures, with no calculation: 5 s on 4 vCPUs (Intel Xeon).", "relaxations with a learned potential, and not DFT, 2 runs (95 atoms): 2 to 11 s each on one shared H100.", "r²SCAN+rVV10 relaxations of a coverage's candidates in our DFT code, with other functionals' single points (95 atoms): 1,660 s on 16 vCPUs (AMD EPYC).", "r²SCAN+rVV10 relaxations of the surfaces that products leave behind, in our DFT code, with other functionals' single points (91 atoms): 3,346 s on 16 vCPUs (Intel Xeon).", "HSE06 single points in our DFT code, from r²SCAN+rVV10's states (95 atoms): 2,838 s on 32 vCPUs (Intel Xeon)."]}